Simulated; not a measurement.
{"formula": "C16H10Br2F4N6O2", "space_group": "P-1", "property": "band gap under pressure", "method": {"name": "r²SCAN+rVV10, from cells of slightly less and more volume with the shape and atoms relaxed, at 0 K", "program": "dft", "known_error": "In our tests of r²SCAN on nine mostly stiff crystals without moments, the gap's dE/d ln V was on average 1.0 eV from the measured one and its dE/dP 7 meV per GPa, though a soft crystal's error per GPa can be many times that."}, "notes": ["Its molecules, chains or layers are only weakly bound to one another, so the modulus, and any slope per GPa, is rough.", "The remaining notes are on the crystal's structure and ground state.", "In a crystal of molecules, the gap in r²SCAN+rVV10 was typically 35 to 45% narrower than by G₀W₀ in our tests."], "caution": "Some of these results are doubtful; see the notes after them.", "structure": {"cell": {"a": 4.987, "b": 5.652, "c": 16.213, "alpha": 98.03, "beta": 91.61, "gamma": 104.33}, "sites": [["C", "2i", -0.0033, 0.0555, 0.4201], ["C", "2i", 0.0529, 0.6241, 0.8689], ["C", "2i", 0.1538, 0.4355, 0.8269], ["C", "2i", 0.1398, 0.8304, 0.5194], ["C", "2i", 0.1382, 0.8845, 0.4385], ["C", "2i", 0.1781, 0.4344, 0.0742], ["C", "2i", 0.36, 0.9068, 0.8091], ["C", "2i", 0.4589, 0.718, 0.7664], ["H", "2i", 0.0687, 0.2457, 0.8361], ["H", "2i", 0.1832, 0.0731, 0.0541], ["H", "2i", 0.4287, 0.2708, 0.0011], ["H", "2i", 0.4473, 0.0976, 0.8016], ["H", "2i", 0.3761, 0.2408, 0.2756], ["O", "2i", 0.2718, 0.6507, 0.0619], ["N", "2i", 0.1548, 0.8601, 0.8596], ["N", "2i", 0.2708, 0.2437, 0.0406], ["N", "2i", 0.3566, 0.4824, 0.7747], ["Br", "2i", 0.328, 0.7377, 0.3562], ["F", "2i", -0.0152, 0.1096, 0.3429], ["F", "2i", 0.2757, 0.67, 0.5407]], "relaxed_in": "r²SCAN+rVV10", "starting_structure": "a measured one from the Crystallography Open Database"}, "values": {"gap_slope_with_pressure_meV_per_GPa": -71.2, "gap_slope_with_log_volume_eV": 0.93, "least_direct_gap_slope_with_log_volume_eV": 0.76, "hydrostatic_bulk_modulus_GPa": 13.0}, "ground_state": {"method": "r²SCAN+rVV10", "program": "dft", "energy_above_hull_meV_per_atom": 302, "band_gap_eV": 2.76, "magnetic_order": "none"}, "notes_on_the_results": {"notes": ["With 2% less and more volume (steps of 0.02 in ln V), and the shape and atoms relaxed, the pressure changes by +0.29 and −0.24 GPa, which is a bulk modulus of 13.0 GPa. Each 1% of volume changes a by 0.40%, b by 0.36% and c by 0.29%, and the angles too.", "The r²SCAN+rVV10 gap changes by −18 meV when squeezed and by +19 meV when stretched, so dE/d ln V is 0.93 eV and dE/dP is −71.2 meV per GPa.", "The least direct gap changes by −15 meV when squeezed and by +15 meV when stretched, so its dE/d ln V is 0.76 eV and its dE/dP is −58.2 meV per GPa.", "A slope of under 1 eV in the volume is within the method's error, so even its sign is unsure.", "The remaining notes are on the crystal's structure and ground state.", "Its volume ends 8% smaller than in the measured structure from which it began. The calculation leaves out thermal and zero-point expansion."]}, "run_times": {"this_property": ["r²SCAN+rVV10 relaxation in a fixed cell, 11 runs (40 atoms, 112 k-points): from 35 s (6 steps) to 2.2 min (11 steps) on 16 vCPUs, summing to 15 min.", "r²SCAN+rVV10 single point with band energies, 3 runs (40 atoms, 24 k-points, bands at 63 k-points): 14 to 24 s each on 16 vCPUs (Intel Xeon), summing to 56 s.", "Together these used 4.1 vCPU-hours."]}}